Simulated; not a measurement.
{"formula": "BaHgSe2", "space_group": "Pmc2_1", "property": "point defect", "of": {"defect": "Eu on Hg's site", "site": ["Hg", "2b", 0.5, 0.1433, 0.5066]}, "method": {"name": "HSE06 supercell at one k-point, with the atoms held where r²SCAN+rVV10 left them after a search in PBEsol, and corrected for its size", "program": "VASP 6.6.1, with our DFT code for the band gap and the permittivities, and pydefect 0.10.1 for the correction", "known_error": "Levels of a 4f shell weren't checked against measurement, but in r²SCAN Eu's lay 1.1 and 2.9 eV nearer the valence band, in two crystals, than an empirical model of spectra puts them."}, "notes": ["Charges from +1 to −1 were calculated, in a supercell of 64 atoms whose images lie 11.6 Å apart. There, at one mean-value k-point, away from Γ, VASP relaxed twelve defect structures with PBEsol, and then, with r²SCAN+rVV10, the best at each charge that the defect held. A relaxation stops, often at its first step in the second functional, once it is predicted to gain under 4 meV more in the first or 8 meV in the second, and that gain is counted. One that runs out of steps may have up to 50 meV left. The size correction (after Kumagai and Oba) uses a static permittivity of 13.6 to 16.4 by axis. Of two sites it is on the one that is lowest at a charge of +1, by 0.23 eV in PBEsol. Its other charges were started only there, and on another site its levels may differ.", "Each charge's spin was set by Hund's rule.", "The remaining notes are on the crystal's structure and ground state.", "Without spin–orbit coupling, a narrow gap in r²SCAN+rVV10 of a compound of Sb, Te, Hg or Tl can be too wide as well as too narrow."], "caution": "Some of these results are doubtful; see the notes after them.", "values": {"stable_charges": null, "transition_levels": null}, "structure": {"cell": {"a": 4.374, "b": 14.906, "c": 7.608}, "sites": [["Ba", "2a", 0, 0.1012, 0], ["Ba", "2a", 0, 0.3916, 0.3201], ["Hg", "2b", 0.5, 0.1433, 0.5066], ["Hg", "2b", 0.5, 0.3515, 0.8395], ["Se", "2a", 0, 0.2263, 0.621], ["Se", "2b", 0.5, 0.0164, 0.2755], ["Se", "2b", 0.5, 0.2603, 0.1116], ["Se", "2b", 0.5, 0.4701, 0.6113]], "relaxed_in": "r²SCAN+rVV10", "starting_structure": "a measured one from the Crystallography Open Database"}, "ground_state": {"method": "r²SCAN+rVV10", "program": "our DFT code", "energy_above_hull_meV_per_atom": 0, "magnetic_order": "none"}, "notes_on_the_results": {"notes": ["VASP then ran HSE06 on three of the defect's structures and on the perfect cell, with the atoms held. Those are the states that were stable in r²SCAN or might become so, with any other spin that lay lowest in PBEsol but that neither of the two could hold, and the hybrid hasn't tested any other charge. The valence-band top is the perfect cell's highest level, moved by r²SCAN's step from its k-point to the true top, and the gap of 1.6 eV is HSE06's by our DFT code. These values leave out spin–orbit coupling, which narrows the ground state's gap by 0.08 eV.", "Its levels in HSE06 aren't settled, since not every run finished soundly.", "Counting from the valence-band top, the study from r²SCAN+rVV10's energies, in the same gap, has (+1/0) at 0.60 eV.", "These further numbers aren't settled. By HSE06's own states, at 0 and −1, the charge is 0 throughout the gap."]}, "run_times": {"this_property": ["Our DFT code, r²SCAN single point, 2 runs (16 atoms): 19 s (24 k-points) and 53 s (80 k-points) on 4 vCPUs (AMD EPYC).", "Our DFT code, r²SCAN single point with band energies (16 atoms, 24 k-points, bands at 44 k-points): 22 s on 16 vCPUs (Intel Xeon).", "Our DFT code, r²SCAN single point with band energies, 2 runs (16 atoms, 24 k-points): 22 s (bands at 7 k-points) and 26 s (bands at 8 k-points) on 4 vCPUs (AMD EPYC).", "Our DFT code, HSE06 single point with band energies (16 atoms, 30 k-points, bands at 2 k-points): 3.6 min on 32 vCPUs (Intel Xeon).", "Our DFT code, r²SCAN single point with band energies (16 atoms, 40 k-points, bands at 4 k-points): 28 s on 4 vCPUs (AMD EPYC).", "Our DFT code, r²SCAN DFPT Γ-point phonons, permittivity and Born charges with their ground state (16 atoms, 60 k-points, 180-point k-mesh for the density and further k-points of its own for the field's response): 4.5 min on 16 vCPUs (AMD EPYC).", "pydefect, finite-size charge corrections, 12 runs: 2 to 3 s each on 4 vCPUs, summing to 29 s.", "Its runs, timed or not, include those on the perfect crystal, and the semilocal search for the defect's structures."]}}